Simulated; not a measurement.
{"formula": "Li3Co3CrO8", "space_group": "C2/m", "property": "effective masses", "method": {"name": "r²SCAN+U without spin–orbit coupling or phonons, as the bare bands' conductivity masses, averaged over each edge's carriers at 300 K", "program": "The DFT code and BoltzTraP2 26.3.1"}, "notes": ["A carrier's mass is the harmonic mean over directions.", "The distance to the next band is the least at one k-point, among the states within 0.1 eV of the edge.", "The moments are held in their order, which a real crystal may have lost at 300 K. Another order, even of nearly the same energy, can halve or double a heavy mass.", "Values are capped at 50 mₑ. A heavier mass is only rough, and the interpolation's noise can make it far too light.", "These masses can depend strongly on the U, and with the same U two codes differed by a quarter in one of our tests. Real carriers in such a crystal may hop as small polarons, which are left out.", "The remaining notes are on the crystal's structure and ground state.", "r²SCAN+U can choose the wrong magnetic order, or give one to a crystal that really has none."], "caution": "Some of these results are doubtful; see the notes after them.", "structure": {"cell": {"a": 9.792, "b": 5.587, "c": 5.689, "beta": 123.47}, "sites": [["Li", "2a", 0, 0, 0], ["Li", "4e", 0.25, 0.25, 0], ["Co", "2c", 0, 0, 0.5], ["Co", "4f", 0.25, 0.25, 0.5], ["Cr", "2d", 0, 0.5, 0.5], ["O", "4i", 0.2314, 0, 0.7098], ["O", "4i", 0.2594, 0, 0.2767], ["O", "8j", 0.0145, 0.2506, 0.2875]], "relaxed_in": "r²SCAN+U (U = 2.3 eV on Co and 1 eV on Cr)", "starting_structure": "a calculated one from the Materials Project"}, "values": {"electron_mass_mₑ": 5.1, "electron_masses_by_direction_mₑ": {"along b": 1.8, "at 4° from a": 49, "at 4° from the normal to the ab plane": "over 50"}, "electron_density_of_states_mass_mₑ": 9.4, "effective_density_of_conduction_states_at_300_K_per_cm3": 7.3e+20, "distance_to_the_next_conduction_band_of_its_spin_eV": 1.78, "hole_mass_mₑ": 4.8, "hole_masses_by_direction_mₑ": {"along a": 3.3, "along b": 4.8, "normal to the ab plane": 8.6}, "hole_density_of_states_mass_mₑ": 9.7, "effective_density_of_valence_states_at_300_K_per_cm3": 7.6e+20, "distance_to_the_next_valence_band_of_its_spin_eV": 0.0}, "ground_state": {"method": "r²SCAN+U", "program": "dft", "energy_above_hull_meV_per_atom": 63, "magnetic_order": "antiferromagnetic", "kind_of_order_is_decided_in_this_method": false}, "notes_on_the_results": {"notes": ["Electrons: 1.77 mₑ along b, 49.2 at 4° from a and 180 at 4° from the normal to the ab plane, with a harmonic mean of 5.07. Their density-of-states mass, with all bands and valleys, is 9.43 mₑ. At the edge's own wavevector, the next band of its spin lies 1.80 eV higher. Among the states within 0.1 eV of the edge, that vertical distance falls to about 1.78 eV.", "The gap of these bands, 0.58 eV, is well under HSE06's, 1.82, but HSE06 can overstate the gaps of such compounds, so either may be the nearer.", "The real crystal may be a metal, without these band edges.", "The magnetic cell is twice as large as the crystal's primitive cell. That folds the bands, so the next band can be the same one, brought from another wavevector.", "The remaining notes are on the crystal's structure and ground state.", "The magnetic order is undecided, since the lowest states are too close to rank with confidence.", "The gap depends on the order: in r²SCAN+U and on the same k-points, another state, with a net moment of 2.0 μB per formula unit, has a gap that is 0.10 eV narrower.", "In our tests on oxides of tetravalent or pentavalent Cr, so narrow a gap in r²SCAN with a U was typically a quarter of HSE06's. So it may be several times too narrow, though the only one that we could set against measurement was too wide."], "on_the_method": {"known_error": "We have no test on magnets or on bands as narrow as its electrons' and holes', whose masses depend strongly on the functional and the U, and whose real carriers often hop as small polarons."}}, "run_times": {"this_property": ["r²SCAN+U single point with band energies, 5 runs (30 atoms, 160 k-points, spin-polarised): from 35 s (bands at 59 k-points) to 2.8 min (bands at 268 k-points) on 16 vCPUs (Intel Xeon), summing to 11 min.", "BoltzTraP2, band interpolation and Boltzmann transport (30 atoms, 22 bands, 584 irreducible k-points): 19 s on 4 vCPUs (Intel Xeon).", "Together these used 2.8 vCPU-hours."]}}